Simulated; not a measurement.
{"formula": "Zr2InC", "space_group": "P6_3/mmc", "property": "the elastic constants, and the bulk, shear and Young's moduli", "method": {"name": "small strains, starting from the crystal as relaxed in BEEF-vdW", "program": "VASP 6.6.1", "run_in": "BEEF-vdW", "as_run": ["VASP strained the relaxed crystal, in BEEF-vdW."], "in_general": "The cell is strained slightly along each independent direction, its atoms are relaxed, and the elastic constants are read from the stresses, in the ground state's own method and magnetic order. The moduli are Hill's means for a dense polycrystal at 0 K. They say how a perfect crystal gives at first, and nothing of when it yields or breaks. Our DFT code, VASP or ABINIT gives the forces and stresses, and our own scripts fit the constants to them. Outside our DFT code they also relax the atoms, and they correct VASP's stress for its cutoff."}, "notes": ["VASP strained the relaxed crystal, in BEEF-vdW."], "structure": {"cell": {"a": 3.368, "c": 15.157}, "sites": [["Zr", "4f", "1/3", "2/3", 0.5816], ["In", "2c", "1/3", "2/3", 0.25], ["C", "2a", 0, 0, 0]], "relaxed_in": "BEEF-vdW", "starting_structure": "a calculated one from the Materials Project"}, "values": {"bulk_modulus_in_GPa": 117, "shear_modulus_in_GPa": 84, "Young's_modulus_in_GPa": 203}, "notes_on_the_results": {"notes": ["Elastic constants in GPa (atoms relaxed under strains of about 2%, x along a and y in the plane of a and b): C₁₁ = 248, C₁₂ = 60.8, C₁₃ = 56.4, C₃₃ = 215, C₄₄ = 74.0.", "A polycrystal, by Hill's mean: bulk modulus 117 GPa, shear modulus 83.6 GPa, Young's modulus 203 GPa, Poisson's ratio 0.21."]}, "run_times": {"this_calculation": ["The learned potential PET-OMat, finite-difference Hessian to precondition DFT's relaxation, 4 runs (8 atoms): 11 to 13 s each on 4 vCPUs (AMD EPYC), summing to 46 s.", "VASP, BEEF-vdW relaxation in a fixed cell for the elastic constants, 4 runs (8 atoms, 2,000 k-points): from 6.0 min (2 steps) to 75 min (4 steps) on 16 vCPUs, summing to 2.0 h.", "Together these used 33 vCPU-hours."]}}